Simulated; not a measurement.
{"step": "PH2* → PH* + H*", "face": "Rh(100)", "about": "Part of a network of reactions for the thermal atomic layer deposition of Rh on itself. The slab was cut from the crystal at rev-vdW-DF2's lattice (a = 3.811 Å), and is 7.6 Å thick, with its lowest 60% of atoms held. In rev-vdW-DF2 its surface energy is 14% above that of the lowest face that was tried, (111). In rev-vdW-DF2's tests of this slab with Cl, CO and an adatom, a finer k-mesh than the energies' moved an energy of adsorption by up to 0.01 eV (0.6%), a wider cell (where the site was the same) by 0.007 eV (0.4%), and more held layers by 0.02 eV (1.1%), where the percentages are of those energies' mean size.", "method": "Plane-wave PAW DFT in our DFT code. rev-vdW-DF2 made the structures and vibrations, from starts that learned potentials proposed, and r²SCAN+rVV10, optB88-vdW and RPBE are single points on those structures. optB88-vdW is close kin to rev-vdW-DF2, so their agreement shows little, and RPBE has no dispersion, so it binds large fragments too weakly. A star marks what is adsorbed. Each fragment is alone in its cell on a clean face, where a film that grows is crowded and rough. Energies are electronic, with no zero-point energy unless they say so. The slab is Rh80, with its lowest 48 atoms held, in a cell of 1.16 nm² by 22.5 Å, with a dipole correction. Its k-mesh is 2×2 shifted for structures and 3×3 for energies, which are extrapolated from a Gaussian smearing of 0.2 eV. Each energy had a search for lower electronic states. rev-vdW-DF2's also tested for a magnet, and the other methods have spin only where it found one. Wavenumbers are with the slab held still, so by the reduced mass the stretch of a bond to one of its atoms is too low, by up to about half where that atom is much the lighter. Reactants and products are each at their lowest found, and apart, from runs that aren't among those timed here. Atoms count as bonded within 1.22 times the sum of their covalent radii plus 0.1 Å, and hollows of different stacking aren't told apart.", "search": "The learned potential PET-MAD began 18 scans and 40 guesses with the bonds half made, and refined the lowest, which it also tried at 24 other places. Another learned potential climbed from 32 copies of the lowest tops. DFT tried 1 of the lowest paths, and a lower one may exist. Moves between sites and conformers are taken to be faster than the step. One calculator jumped between all these structures, which is the likely cause of any warning on its trajectory's energy.", "known_errors": ["Against 15 barriers of small molecules on Ru, Rh, Ir and NiAl, derived from measurements (three are those of functionals that match molecular beams, one of them RPBE), the mean absolute error was 0.41 eV (46% of the mean size) in rev-vdW-DF2, 0.50 (55%) in r²SCAN+rVV10, 0.35 (39%) in optB88-vdW and 0.16 (18%) in RPBE. On average rev-vdW-DF2 put the 7 from the gas 0.56 eV (77%) too low, the 5 splittings on the surface 0.29 eV (31%) too low and the 3 recombinations 0.28 eV (22%) too high. In rev-vdW-DF2, 29 differences between them of over 0.2 eV (0.87 on average) were 58% off, and 86% had the right sign. So rev-vdW-DF2 missed our pass mark (0.2 eV and 25%, with differences under 50% off and 85% right in sign). RPBE met it. Trends between faces are barely tested. No measured case had a halogen, a precursor or a large ligand, or was on Mo or a silicide.", "A random 162 steps were searched again on PET-MAD alone, about three times as hard and from another seed. In rev-vdW-DF2 its top was over 0.1 eV lower (about 14% of a typical barrier) in 24, and that much higher in 11. Only 10 of the lower ones were converged saddles that lead to the products, and those were at most 0.5 eV lower.", "As a test of the program alone, VASP made r²SCAN+rVV10 single points on the same structures for 1099 steps of smaller fragments without spin. Its barriers differed from our DFT code's by a mean 0.004 eV (0.6% of their mean size), and by at most 0.03."], "outcome": "The top is a saddle that was converged on DFT's forces, with a negative curvature along its mode. DFT relaxations from its two sides gave the structures before and after it. Those could stop at 0.05 eV/Å, so either may be a shelf and no true minimum. The saddle's mode hardly changes the reacting P–H distance, so it's mainly another motion, such as a turn, a slide or an approach to the slab.", "top_above_the_reactants_eV": {"rev-vdW-DF2": 0.03, "r²SCAN+rVV10": 0.01, "optB88-vdW": 0.05, "RPBE": 0.05, "range": "0.04 eV, of values near zero (0.04 eV without RPBE)"}, "reaction_energy_eV": {"rev-vdW-DF2": -1.47, "r²SCAN+rVV10": -1.65, "optB88-vdW": -1.34, "RPBE": -1.34, "range": "0.31 eV, 21% of their mean size (0.31 eV without RPBE)", "signs": "agree"}, "rates": {"about": "By transition-state theory, at kT/h over the highest in free energy of the top and the two sides, with no tunnelling, diffusion or count of equivalent paths. Where two fragments meet, a constant is per site, and is to be multiplied by both coverages. The adsorbate's atoms vibrate harmonically on a rigid slab, with imaginary modes and those under 50 cm⁻¹ raised to that, which understates the entropy of what is loosely bound.", "°C": [200, 300, 400], "forward": {"rev-vdW-DF2_zero_point_change_to_the_top_eV": -0.03, "rev-vdW-DF2_prefactor_over_the_top_at_300_°C_per_s": "1.9e+12", "log10_rate_constant_per_s": {"rev-vdW-DF2": [12.3, 12.3, 12.3], "r²SCAN+rVV10": [12.4, 12.4, 12.4], "optB88-vdW": [12.0, 12.1, 12.1], "RPBE": [12.0, 12.1, 12.1], "range": [0.4, 0.3, 0.3], "range_without_RPBE": [0.4, 0.3, 0.3]}}, "backward": {"rev-vdW-DF2_zero_point_change_to_the_top_eV": 0.04, "rev-vdW-DF2_prefactor_over_the_top_at_300_°C_per_s": "5.7e+12", "log10_rate_constant_per_s": {"rev-vdW-DF2": [-3.6, -0.7, 1.3], "r²SCAN+rVV10": [-5.4, -2.2, 0.0], "optB88-vdW": [-2.5, 0.2, 2.1], "RPBE": [-2.5, 0.2, 2.0], "range": [2.9, 2.4, 2.1], "range_without_RPBE": [2.9, 2.4, 2.1]}}}, "in_rev-vdW-DF2": {"apart": {"PH2*": "P to 2 Rh", "H*": "H to 2 Rh", "PH*": "P to 4 Rh"}, "along_the_path": {"before": {"eV_against_the_top_on_the_structures_mesh": -0.02, "parting_P1–H2_Å": 1.42, "bonded": "P to 2 Rh"}, "top": {"eV_against_the_top_on_the_structures_mesh": 0.0, "parting_P1–H2_Å": 1.43, "bonded": "P to 2 Rh"}, "after": {"eV_against_the_top_on_the_structures_mesh": -1.5, "parting_P1–H2_Å": 4.09, "bonded": "P to 4 Rh; H to 2 Rh"}}, "at_the_top": {"bonds_to_the_slab_Å": {"P1–Rh(s)": [2.26, 2.26]}, "own_bonds_Å": {"P1–H2": 1.43, "P1–H3": 1.43}, "bader_charge_e": 0.11, "bader_charges_e": {"P1": 0.98, "H2": -0.44, "H3": -0.43}, "work_function_eV": {"clean": 5.37, "with_it": 5.08}, "d_band_centre_of_the_bonded_atoms_when_clean_eV": -1.69, "largest_move_of_a_slab_atom_Å": 0.09, "wavenumbers_cm-1": "56i 239 318 365 417 493 1031 2234 2266", "structure_Å": "P1 0.00 0.00 1.74; H2 0.00 1.31 2.33; H3 0.00 -0.76 2.95; Rh(s) -1.39 -0.63 0.08; Rh(s) 1.39 -0.63 0.08"}}, "run_times": ["a search for a fragment's poses with the learned potential PET-MAD (83 atoms): 111 s on 16 vCPUs (AMD EPYC).", "a search for a step's saddles with the learned potential PET-MAD (83 atoms): 1,196 s on 16 vCPUs (Intel Xeon).", "rev-vdW-DF2 search for a saddle and its ends in our DFT code, with the learned potential PET-MAD choosing the steps (83 atoms): 651 s on 16 vCPUs (Intel Xeon).", "rev-vdW-DF2 relaxation of a slab in our DFT code (80 atoms): 67 s on 16 vCPUs (Intel Xeon).", "rev-vdW-DF2 single point on a slab in our DFT code, with a search for lower electronic states, 3 runs (80 to 83 atoms): 26 to 531 s each on 16 vCPUs (AMD EPYC).", "r²SCAN+rVV10 single point on a slab in our DFT code, with a search for lower electronic states, 2 runs (80 to 83 atoms): 309 to 363 s each on 16 vCPUs (Intel Xeon).", "optB88-vdW single point on a slab in our DFT code, with a search for lower electronic states, 2 runs (80 to 83 atoms): 73 to 98 s each on 16 vCPUs (Intel Xeon).", "RPBE single point on a slab in our DFT code, with a search for lower electronic states, 2 runs (80 to 83 atoms): 41 to 145 s each on 16 vCPUs (Intel Xeon).", "searches for saddles and their ends with a learned potential, and not DFT (83 atoms): 18 s on one shared H100.", "rev-vdW-DF2 force constants of an adsorbate by finite differences in our DFT code (83 atoms): 606 s on 16 vCPUs (Intel Xeon)."]}